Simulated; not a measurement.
{"formula": "PbO2", "space_group": "P4_2/mnm", "property": "relaxed structure and ground state", "method": {"name": "r²SCAN+D4", "program": "dft", "in_general": "The crystal is relaxed with density functional theory in a plane-wave PAW code, using r²SCAN+D4, with spin. That is r²SCAN, a meta-GGA functional, with the D4 correction for dispersion forces. DFT starts from a learned potential's guess (PET-MAD or PET-OMat) where that lies near the starting structure, and from the starting structure too where the guess goes far. A few collinear magnetic orders are tried wherever a moment survives, and the relaxation keeps the starting symmetry unless such an order lowers it. All this is at 0 K, for perfectly ordered crystals, without zero-point energy, spin–orbit coupling or a Hubbard U. D4 adds an attraction between pairs of atoms, whose strength goes by their elements, their numbers of neighbours and their estimated charges, and a term for triples. For many elements the pairs' strength can change abruptly with the number of neighbours, which put steps of up to 40 meV per atom in the energies of their measured crystals as we scaled the cells. Such steps turned up with Be, Na, Mg, K, Ca, Cr, Mn, Fe, Co, Ni, Rb, Sr, Tc, Ru, Pd, In, Sn, Cs, Ba, Eu, Re, Os, Tl and Pb, though seldom with some of them. Smaller ones, of up to about 7 meV per atom, also turned up with some of the other elements, most often Mo and W."}, "notes": ["The dispersion term of r²SCAN+D4 can change abruptly with an atom's number of neighbours. As we scaled measured crystals' cells, this put steps of up to 13 meV per atom in the energies of some with Pb. We didn't check this crystal or its elements' references for such a step. One could make its cell and energy wrong."], "structure": {"cell": {"a": 4.969, "c": 3.403}, "sites": [["Pb", "2a", 0, 0, 0], ["O", "4f", 0.3072, 0.3072, 0]], "relaxed_in": "r²SCAN+D4", "starting_structure": "a measured one from the Crystallography Open Database", "before_relaxation": {"space_group": "P4_2/mnm", "cell": {"a": 4.958, "c": 3.388}, "sites": [["Pb", "2a", 0, 0, 0], ["O", "4f", 0.3072, 0.3072, 0]]}}, "values": {"volume_Å3_per_atom": 14.0, "density_g_per_cm3": 9.46, "formation_energy_eV_per_atom": -1.013, "band_gap_eV": 0.0, "magnetic_order": "none"}, "measured": ["Measured at an unlisted temperature: a = 4.958 Å and c = 3.388 Å (Bolzan et al., Acta Crystallographica B, 1997; COD 9014175). The relaxed volume is 0.9% larger. In the measured cell, the relaxed fractional coordinates put every atom within 0.01 Å of its measured place."], "notes_on_the_results": {"notes": ["Relaxed PbO₂: space group P4_2/mnm, 6 atoms in the primitive cell, 14.00 Å³ per atom, 9.46 g/cm³", "Neighbours: Pb has 6 O (2 at 2.16 and 4 at 2.18 Å) [PbO₆ octahedron, angles 77 to 103°]. O has 3 Pb (1 at 2.16 and 2 at 2.18 Å). The shortest Pb–Pb distance is 3.40 Å.", "Formation energy: −1.013 eV per atom, from fcc Pb (space group Fm-3m) and O₂ molecules.", "Magnetism: no moments survive from a start with parallel spins.", "Band gap (r²SCAN+D4): none, or under 0.05 eV, as the valence and conduction bands touch or nearly do. The density of states at the Fermi level, averaged over about 0.1 eV, is 0.04 per eV per atom."]}, "run_times": {"this_calculation": ["r²SCAN+D4 single point, 5 runs (6 atoms): from 5 s (128 k-points, light settings) to 11 s (980 k-points) on 4 vCPUs (Intel Xeon), summing to 34 s.", "r²SCAN+D4 relaxation (6 atoms, 192 k-points, 6 steps): 9 s on 4 vCPUs (Intel Xeon).", "r²SCAN+D4 single point with band energies, 3 runs (6 atoms, 504 k-points): from 6 s (bands at 26 k-points) to 11 s (bands at 250 k-points) on 4 vCPUs (Intel Xeon), summing to 25 s.", "r²SCAN+D4 single point with band energies (6 atoms, 504 k-points, bands at 776 k-points): 6 s on 16 vCPUs (Intel Xeon).", "Together these used 6.1 vCPU-minutes."]}}